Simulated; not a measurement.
{"formula": "Y5NiZn4", "space_group": "P4/mmm", "property": "relaxed structure and formation energy", "method": {"name": "r²SCAN", "program": "dft", "known_error": "On alloys and other crystals with few anions or none in our tests, it missed measured formation enthalpies by 0.05 eV per atom and volumes by 1.5% on average. Its competing phases and elements may have used any of our builds. Put on one zero, their energies agreed within 0.13 meV per atom in nine of ten, but about one magnetic run in fifty ended in another state."}, "notes": ["A learned potential took the relaxation's first steps, and DFT finished it. No distortion of lower symmetry was looked for, except any that an order of spins or orbitals brings, so the crystal may be unstable against one.", "The hull is built from a list of measured and predicted phases of these elements, in the same method. Most of those were relaxed by a learned potential and then loosely by DFT, which in a few left the potential's cell as it was.", "In our tests the cohesive energies of 22 transition metals missed by 0.4 eV per atom on average, and a compound carries its elements' errors in proportion.", "The states at the Fermi level are averaged over about 0.1 eV.", "A label such as Y1 counts that element's sites, in the structure's order.", "The formation energy is relative to hcp Y (ferromagnetic in r²SCAN, unlike the real metal; the moments lower that metal by about 40 meV per Y atom), ferromagnetic fcc Ni and hcp Zn.", "Our list of phases has no other structure of this formula, so none was compared."], "values": {"formation_energy_eV_per_atom": -0.37, "energy_above_hull_meV_per_atom": 13, "cohesive_energy_eV_per_atom": 3.48, "band_gap_eV": 0.0, "states_at_fermi_level_per_eV_per_atom": 0.8, "unenhanced_sommerfeld_coefficient_mJ_per_K2_per_mol_of_atoms": 1.88, "density_g_per_cm3": 5.8, "volume_Å3_per_atom": 21.89, "magnetic_order": "none", "dimensions_of_bonding": 3, "is_polar": false, "nearest_neighbours_Å": {"Y–Ni": 2.97, "Y–Zn": 3.06}, "neighbours": {"Y1": "8 Zn at 3.08 Å and 6 Y (4 at 3.52 and 2 at 3.61 Å)", "Y2": "8 Zn (4 at 3.06 and 4 at 3.07 Å) and 6 Y (4 at 3.52, 1 at 3.61 and 1 at 3.62 Å)", "Y3": "4 Ni at 2.97 Å, 4 Zn at 3.09 Å and 6 Y (1 at 3.24, 4 at 3.52 and 1 at 3.62 Å)", "Ni": "8 Y at 2.97 Å [cube]", "Zn1": "8 Y (4 at 3.07 and 4 at 3.08 Å)", "Zn2": "8 Y (4 at 3.06 and 4 at 3.09 Å)"}, "shortest_distances_of_other_pairs_Å": {"Ni–Zn": 3.46, "Ni–Ni": 3.52, "Zn–Zn": 3.52}, "lowest_mixture_of_other_formulas": [{"formula": "YZn", "space_group": "Pm-3m", "share_of_atoms": 0.8, "formation_energy_eV_per_atom": -0.385, "structure_is_from": "the Materials Project"}, {"formula": "YNi", "space_group": "Pnma", "share_of_atoms": 0.2, "formation_energy_eV_per_atom": -0.374, "structure_is_from": "the Materials Project"}], "energy_above_that_mixture_meV_per_atom": 13}, "structure": {"cell": {"a": 3.515, "c": 17.71}, "sites": [["Y", "1a", 0, 0, 0], ["Y", "2g", 0, 0, 0.2041], ["Y", "2g", 0, 0, 0.4085], ["Ni", "1d", 0.5, 0.5, 0.5], ["Zn", "2h", 0.5, 0.5, 0.1024], ["Zn", "2h", 0.5, 0.5, 0.3047]], "relaxed_in": "r²SCAN", "before_relaxation": {"source": "a calculated one from the Alexandria database", "space_group": "P4/mmm", "cell": {"a": 3.543, "c": 17.704}, "sites": [["Y", "1a", 0, 0, 0], ["Y", "2g", 0, 0, 0.2042], ["Y", "2g", 0, 0, 0.408], ["Ni", "1d", 0.5, 0.5, 0.5], ["Zn", "2h", 0.5, 0.5, 0.1027], ["Zn", "2h", 0.5, 0.5, 0.3044]]}}, "notes_on_the_results": {"notes": ["The relaxed crystal is itself among the listed phases, one from Alexandria.", "No lower state came from starting with parallel or opposed spins. The first, coarse run had moments, which died in the relaxation."]}, "run_times": {"relaxation_and_ground_state": ["The learned potential PET-OMat, first guess at the structure, which DFT may not use (10 atoms): 10 s on 4 vCPUs (AMD EPYC).", "r²SCAN single point, 13 runs (10 atoms): from 10 s (144 k-points, light settings) to 23 s (144 k-points, spin-polarised, light settings) on 4 vCPUs (AMD EPYC), summing to 3.8 min.", "r²SCAN single point (20 atoms, 81 k-points, spin-polarised, light settings): 13 s on 16 vCPUs (AMD EPYC).", "r²SCAN relaxation, 2 runs (10 atoms, 256 k-points, spin-polarised, 4 steps): 18 to 21 s each on 16 vCPUs (AMD EPYC).", "r²SCAN single point with band energies (10 atoms, 256 k-points, bands at 130 k-points): 9 s on 16 vCPUs (AMD EPYC).", "Together these used 32 vCPU-minutes."]}}